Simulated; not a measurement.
{"formula": "LiAg3Pt2O6", "space_group": "C2/m", "property": "relaxed structure and formation energy", "method": {"name": "r²SCAN", "program": "our DFT code", "known_error": "On oxides and halides in our tests, it missed measured formation enthalpies by 0.07 eV per atom and volumes by 1% on average. Its competing phases and elements may have used any of our builds. Put on one zero, their energies agreed within 0.13 meV per atom in nine of ten, but about one magnetic run in fifty ended in another state."}, "notes": ["A learned potential took the relaxation's first steps, and DFT finished it. No distortion of lower symmetry was looked for, except any that an order of spins or orbitals brings, so the crystal may be unstable against one.", "The values with spin–orbit coupling rest on a further run, with no atom moved. All the others leave it out. In our tests on six compounds, our DFT code and VASP differed by 0.01 eV per atom on average in the coupling's effect on the formation energy.", "The hull is built from a list of measured and predicted phases of these elements, in the same method. Most of those were relaxed by a learned potential and then loosely by DFT, which in a few left the potential's cell as it was.", "In our tests the cohesive energies of 22 transition metals missed by 0.4 eV per atom on average, and a compound carries its elements' errors in proportion.", "A label such as Ag1 counts that element's sites, in the structure's order.", "The formation energy is relative to bcc Li, fcc Ag, fcc Pt and O₂ molecules.", "Our list of phases has no other structure of this formula, so none was compared.", "r²SCAN puts Cu's and Ag's filled d levels too high, so such a compound's gap is typically 0.8 to 1.5 eV too narrow, and can close."], "values": {"formation_energy_eV_per_atom": -0.76, "energy_above_hull_meV_per_atom": 0, "cohesive_energy_eV_per_atom": 3.98, "band_gap_eV": 1.18, "gap_is_direct": false, "least_direct_gap_eV": 1.63, "density_g_per_cm3": 8.98, "volume_Å3_per_atom": 12.58, "magnetic_order": "none", "formation_energy_with_spin_orbit_eV_per_atom": -0.775, "band_gap_with_spin_orbit_eV": 1.23, "least_direct_gap_with_spin_orbit_eV": 1.59, "dimensions_of_bonding": 3, "is_polar": false, "nearest_neighbours_Å": {"Pt–O": 2.02, "Li–O": 2.07, "Ag–O": 2.09}, "neighbours": {"Li": "6 O (4 at 2.07 and 2 at 2.08 Å) [LiO₆ octahedron, angles 82 to 98°]", "Ag1": "2 O at 2.09 Å (180° apart) and 6 Ag (2 at 3.01 and 4 at 3.08 Å)", "Ag2": "2 O at 2.09 Å (179° apart) and 6 Ag (3 at 3.01, 2 at 3.08 and 1 at 3.15 Å)", "Pt": "6 O at 2.02 Å [PtO₆ octahedron, angles 82 to 97°]", "O1": "2 Pt at 2.02 Å, 1 Li at 2.08 Å and 1 Ag at 2.09 Å", "O2": "2 Pt at 2.02 Å, 1 Li at 2.07 Å and 1 Ag at 2.09 Å"}, "shortest_distances_of_other_pairs_Å": {"Pt–Pt": 3.06, "Li–Pt": 3.06, "Ag–Pt": 3.56, "Li–Ag": 3.57}, "lowest_mixture_of_other_formulas": [{"formula": "Li4Pt5O12", "space_group": "C2/c", "share_of_atoms": 0.438, "formation_energy_eV_per_atom": -1.132, "structure_is_by_analogy": true}, {"formula": "AgPtO3", "space_group": "Cmmm", "share_of_atoms": 0.312, "formation_energy_eV_per_atom": -0.463, "structure_is_from": "our own calculations"}, {"formula": "Ag3O", "space_group": "P-31m", "share_of_atoms": 0.25, "formation_energy_eV_per_atom": -0.128, "structure_is_from": "the Materials Project"}], "energy_above_that_mixture_meV_per_atom": -88}, "structure": {"cell": {"a": 5.292, "b": 9.168, "c": 6.472, "beta": 105.98}, "sites": [["Li", "2a", 0, 0, 0], ["Ag", "2d", 0, 0.5, 0.5], ["Ag", "4h", 0, 0.1719, 0.5], ["Pt", "4g", 0, 0.3333, 0], ["O", "4i", 0.3971, 0, 0.1638], ["O", "8j", 0.1157, 0.1707, 0.8362]], "relaxed_in": "r²SCAN", "before_relaxation": {"source": "a calculated one, made by putting other elements into a structure from the Materials Project or the Crystallography Open Database and relaxing it with the learned potential PET-OMat", "space_group": "C2/m", "cell": {"a": 5.373, "b": 9.303, "c": 6.517, "beta": 106.18}, "sites": [["Li", "2a", 0, 0, 0], ["Ag", "2d", 0, 0.5, 0.5], ["Ag", "4h", 0, 0.1726, 0.5], ["Pt", "4g", 0, 0.3333, 0], ["O", "4i", 0.3962, 0, 0.1632], ["O", "8j", 0.1154, 0.1702, 0.8368]]}}, "notes_on_the_results": {"notes": ["Through its 6 O, Li shares edges with 6 Pt. Through its 6 O, Pt shares edges with 3 Li and 3 Pt. That count leaves out Ag.", "No lower state came from starting with parallel or opposed spins.", "The band gap is indirect, from the zone-boundary point k = (0, 0, 0.5) to a point near k = (0.34, 1, −0.39). The least direct gap lies at a point near k = (0.36, 0.99, −0.35). Here k is in the reciprocal axes of the conventional cell."]}, "run_times": {"relaxation_and_ground_state": ["The learned potential PET-MAD, first guess at the structure, which DFT may not use (12 atoms): 17 s on 4 vCPUs (AMD EPYC).", "Our DFT code, r²SCAN single point, 5 runs (12 atoms): from 8 s (45 k-points, light settings) to 22 s (240 k-points) on 4 vCPUs (Intel Xeon), summing to 73 s.", "Our DFT code, r²SCAN relaxation (12 atoms, 80 k-points, 6 steps): 6 s on 16 vCPUs (AMD EPYC).", "Our DFT code, r²SCAN single point with band energies (12 atoms, 80 k-points, bands at 115 k-points): 4 s on 16 vCPUs (AMD EPYC).", "Our DFT code, r²SCAN single point with band energies, 2 runs (12 atoms, 80 k-points): 13 s (bands at 37 k-points) and 15 s (bands at 46 k-points) on 4 vCPUs (Intel Xeon).", "Our DFT code, r²SCAN+SOC single point with band energies (12 atoms, 45 k-points, bands at 13 k-points): 9 s on 16 vCPUs (Intel Xeon).", "Together these used 13 vCPU-minutes."]}}